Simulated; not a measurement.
{"formula": "Ho3Tm5N8", "space_group": "R-3m", "property": "refractive index and optical absorption", "method": {"name": "r²SCAN by independent particles, moved to HSE06's gap, without excitons, local fields, phonons or spin–orbit coupling", "program": "our DFT code", "known_error": "We have no test with 4f electrons held in the core, and in our tests on 54 other crystals with direct gaps over 1.2 eV, it missed the refractive index measured below the gap by 3% on average."}, "notes": ["The onsets share the error of HSE06's gap. In our tests on six semiconductors with 4f electrons in the core, HSE06's gap was narrower than the measured one, mostly an edge of absorption, by 0.35 eV on average and by up to 0.6.", "The remaining notes are on the crystal's structure and ground state.", "Ho and Tm are calculated as trivalent, with their 4f electrons held in the core, so those moments and levels are left out. Their PAW files are pslibrary's, regenerated with an added f projector that was set by agreement with VASP.", "Tm's empty 4f level may really lie below the conduction band, and narrow the gap."], "caution": "Some of these results are doubtful; see the notes after them.", "structure": {"cell": {"a": 6.801, "c": 16.66}, "sites": [["Ho", "9d", 0.5, 0, 0.5], ["Tm", "3a", 0, 0, 0], ["Tm", "3b", 0, 0, 0.5], ["Tm", "9e", 0.5, 0, 0], ["N", "6c", 0, 0, 0.251], ["N", "18h", 0.166, 0.834, 0.584]], "relaxed_in": "r²SCAN", "starting_structure": "a calculated one from the Alexandria database"}, "values": {"refractive_index_at_long_wavelengths": 2.98, "electronic_permittivity": 8.85, "refractive_index_at_589_nm": 3.0, "birefringence_at_long_wavelengths": 0.001, "birefringence_at_589_nm": 0.002, "abbe_number": null, "onset_of_direct_absorption_at_1_per_μm_eV": 1.36, "onset_above_band_gap_eV": 0.4, "onset_of_direct_absorption_at_10_per_μm_eV": 1.52, "direct_absorption_at_589_nm_per_μm": 20, "efficiency_of_an_ideal_solar_cell_0.5_μm_thick_by_direct_absorption_percent": 21.1}, "ground_state": {"method": "r²SCAN", "program": "our DFT code", "energy_above_hull_meV_per_atom": 4, "magnetic_order_without_4f_moments": "none"}, "notes_on_the_results": {"notes": ["Every transition is moved up by 0.49 eV, which makes the least direct gap 0.96 eV, as in HSE06. That is also its band gap.", "The transition across r²SCAN's least direct gap, at Γ, is forbidden or nearly so: its Kane energy 2|p|²/m is under 0.01 eV. The first transition at that point whose mean Kane energy is 1 eV or more lies 0.46 eV higher.", "Direct absorption that is under 1 per μm, but can still matter in a thick piece, begins at the least direct gap of 0.96 eV.", "Up to 8 eV, the mean ε₂, smoothed by 0.1 eV, has a peak of 5.6 at 1.9 eV.", "Light of 589 nm lies above the direct gap, so the index there is the real part of a complex one, which we haven't tested and which can change fast with the wavelength. The mean index doesn't rise from 656 nm to 486, where it is 3.15 and 2.78, so it has no Abbe number.", "Sunlight (AM1.5G) offers 50.6 mA/cm² above the band gap of 0.96 eV, of which a film 500 nm thick on a mirror, with no reflection at its front, absorbs 34.8. With only the radiative loss of a perfect absorber with that gap, a film's efficiency would be 21.1%. That is as uncertain as the absorption near the edge.", "The shift exceeds the gap that it corrects, so the strength of the absorption near the edge is uncertain. The 4f electrons of Ho and Tm are held in the core, so every transition from or to them is missing, and the real crystal can absorb light below these onsets.", "The remaining notes are on the crystal's structure and ground state.", "In r²SCAN, a gap as narrow as this crystal's is often half the real one, or less."]}, "run_times": {"this_property": ["Our DFT code, HSE06 single point (16 atoms, 4×4×4 k-mesh): 61 s on 16 vCPUs (Intel Xeon).", "Our DFT code, r²SCAN single point with independent-particle optics (16 atoms, 5×5×5 k-mesh, 153 bands, k·p interpolation between the k-points): 1.9 min on 4 vCPUs (Intel Xeon).", "Our DFT code, r²SCAN single point with independent-particle optics (16 atoms, 5×5×5 k-mesh, 1 k-point for the optics, 59 empty bands): 22 s on 4 vCPUs (Intel Xeon).", "Together these used 25 vCPU-minutes."]}}